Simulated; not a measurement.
{"formula": "TlPrIn2I6", "space_group": "R3", "property": "band gap", "method": {"name": "HSE06, without phonons or spin–orbit coupling, but for the values that name the coupling", "program": "our DFT code", "known_error": "In our tests on six semiconductors with 4f electrons in the core, HSE06's gap was narrower than the measured one, mostly an edge of absorption, by 0.35 eV on average and by up to 0.6."}, "notes": ["Real 4f levels can lie within the gap, and absorb light below it.", "In our tests on five halides of Tl or Pb, HSE06's gap with the coupling was 0.4 to 1.0 eV narrower than the measured one.", "Coordinates of k are in the reciprocal axes of the conventional cell.", "The remaining notes are on the crystal's structure and ground state.", "Pr is calculated as trivalent, with its 4f electrons held in the core, so their moment and levels are left out. Its PAW file is pslibrary's, regenerated with an added f projector that was set by agreement with VASP.", "The ground state's values with spin–orbit coupling are our DFT code's without it, plus the changes that VASP finds in r²SCAN, since our DFT code can't add it with our PAW files that hold 4f electrons in the core."], "caution": "The crystal's structure or ground state is in some doubt; see the notes after the results.", "values": {"band_gap_eV": 2.88, "gap_type": "indirect", "valence_top_at": "Γ", "conduction_bottom_at": "zone-boundary point k = (0.5, 0, 0.5)", "least_direct_gap_eV": 3.04, "least_direct_gap_at": "Γ", "band_gap_with_spin_orbit_eV": 2.77, "least_direct_gap_with_spin_orbit_eV": 2.94}, "structure": {"cell": {"a": 8.651, "c": 21.143}, "sites": [["Tl", "3a", 0, 0, 0], ["Pr", "3a", 0, 0, 0.4842], ["In", "3a", 0, 0, 0.2764], ["In", "3a", 0, 0, 0.7952], ["I", "9b", 0.0049, 0.3892, 0.2291], ["I", "9b", 0.0448, 0.6557, 0.0563]], "relaxed_in": "r²SCAN+rVV10", "starting_structure": "a calculated one from the Alexandria database"}, "ground_state": {"method": "r²SCAN+rVV10", "program": "our DFT code", "energy_above_hull_meV_per_atom": 84, "band_gap_eV": 2.46, "band_gap_with_spin_orbit_eV": 2.34, "magnetic_order_without_4f_moments": "none"}, "notes_on_the_results": {"notes": ["The gap with spin–orbit coupling is HSE06's, less the 0.11 eV that the coupling takes from the gap in VASP's r²SCAN on this structure. That is only an estimate, and may be too wide, since VASP's band edges weren't searched for. The least direct gap with it is estimated in the same way. The coupling can't be added in our DFT code, since our PAW files with 4f electrons in the core are only scalar-relativistic.", "The remaining notes are on the crystal's structure and ground state.", "The crystal's relaxation moved far from the starting structure.", "The ground state's band edges weren't searched for again with spin–orbit coupling, so its gap with that may be too wide."]}, "run_times": {"this_property": ["Our DFT code, HSE06 single point with band energies (10 atoms, 3×3×3 k-mesh, bands at 3 k-points): 2.0 min on 16 vCPUs (Intel Xeon)."]}}